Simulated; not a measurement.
{"formula": "FeOF", "space_group": "Pmn2_1", "property": "band gap and magnetic moments under pressure", "method": {"name": "r²SCAN+U (U = 2.5 eV on Fe), from cells of slightly less and more volume with the shape and atoms relaxed, at 0 K", "program": "dft", "known_error": "In our tests of r²SCAN on nine mostly stiff crystals without moments, the gap's dE/d ln V was on average 1.0 eV from the measured one and its dE/dP 7 meV per GPa, though a soft crystal's error per GPa can be many times that, and those tests say nothing of a magnet's slopes."}, "notes": ["The remaining notes are on the crystal's structure and ground state.", "A non-collinear magnetic order, of which none was calculated, may be lower.", "In our tests on oxides, the gap in r²SCAN with a U missed measured ones by 0.5 eV on average, and was about as often too wide as too narrow.", "r²SCAN+U can choose the wrong magnetic order, or give one to a crystal that really has none."], "caution": "Some of these results are doubtful; see the notes after them.", "values": {"gap_slope_with_pressure_meV_per_GPa": 0.4, "gap_slope_with_log_volume_eV": -0.06, "least_direct_gap_slope_with_log_volume_eV": -0.24, "log_moment_slope_with_log_volume": 0.12, "hydrostatic_bulk_modulus_GPa": 150}, "structure": {"cell": {"a": 3.044, "b": 4.641, "c": 4.695}, "sites": [["Fe", "2a", 0, 0.2078, 0], ["O", "2a", 0, 0.9474, 0.3061], ["F", "2a", 0, 0.5494, 0.7]], "relaxed_in": "r²SCAN+U (U = 2.5 eV on Fe)", "starting_structure": "a calculated one from the Materials Project"}, "ground_state": {"method": "r²SCAN+U", "program": "dft", "energy_above_hull_meV_per_atom": 7, "band_gap_eV": 2.81, "magnetic_order": "antiferromagnetic"}, "notes_on_the_results": {"notes": ["With 2% less and more volume (steps of 0.02 in ln V), and the shape and atoms relaxed, in the same magnetic order, the pressure changes by +3.18 and −2.80 GPa, which is a bulk modulus of 150 GPa. Each 1% of volume changes a by 0.16%, b by 0.46% and c by 0.38%.", "The r²SCAN+U gap changes by 0 meV when squeezed and by −2 meV when stretched, so dE/d ln V is −0.06 eV and dE/dP is 0.4 meV per GPa. The two sides differ, so that slope is rough.", "The least direct gap changes by +4 meV when squeezed and by −6 meV when stretched, so its dE/d ln V is −0.24 eV and its dE/dP is 1.6 meV per GPa.", "The integral of the spin density's size, which is 1.50 μB per atom, changes by −0.25% when squeezed and by +0.23% when stretched, so d ln m/d ln V is 0.12.", "A slope of under 1 eV in the volume is within the method's error, so even its sign is unsure."]}, "run_times": {"this_property": ["r²SCAN+U relaxation in a fixed cell, 8 runs (6 atoms, 540 k-points, spin-polarised): from 14 s (3 steps) to 27 s (6 steps) on 16 vCPUs (AMD EPYC), summing to 2.6 min.", "r²SCAN+U single point with band energies, 3 runs (6 atoms, 540 k-points, spin-polarised): from 9 s (bands at 103 k-points) to 12 s (bands at 120 k-points) on 16 vCPUs (AMD EPYC), summing to 33 s.", "Together these used 51 vCPU-minutes."]}}